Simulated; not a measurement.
{"formula": "Tb5DyN6", "space_group": "C2/m", "property": "refractive index and optical absorption", "method": {"name": "r²SCAN by independent particles, moved to HSE06's gap, without excitons, local fields, phonons or spin–orbit coupling", "program": "our DFT code", "known_error": "We have no test with 4f electrons held in the core, and in our tests on 54 other crystals with direct gaps over 1.2 eV, it missed the refractive index measured below the gap by 3% on average."}, "notes": ["The 4f electrons of Tb and Dy are held in the core, so every transition from or to them is missing, and the real crystal can absorb light below these onsets.", "The onsets share the error of HSE06's gap. In our tests on six semiconductors with 4f electrons in the core, HSE06's gap was narrower than the measured one, mostly an edge of absorption, by 0.35 eV on average and by up to 0.6.", "Coordinates of k are in the reciprocal axes of the conventional cell.", "The remaining notes are on the crystal's structure and ground state.", "Tb and Dy are calculated as trivalent, with their 4f electrons held in the core, so those moments and levels are left out. Their PAW files are pslibrary's, regenerated with an added f projector that was set by agreement with VASP."], "caution": "The crystal's structure or ground state is in some doubt; see the notes after the results.", "structure": {"cell": {"a": 6.025, "b": 10.436, "c": 6.025, "beta": 109.47}, "sites": [["Tb", "2a", 0, 0, 0], ["Tb", "4g", 0, 0.3335, 0], ["Tb", "4h", 0, 0.1667, 0.5], ["Dy", "2d", 0, 0.5, 0.5], ["N", "4i", 0.2509, 0, 0.7494], ["N", "8j", 0.2493, 0.3339, 0.7495]], "relaxed_in": "r²SCAN", "starting_structure": "a calculated one from the Alexandria database"}, "values": {"refractive_index_at_long_wavelengths": 3.18, "electronic_permittivity": 10.1, "refractive_index_at_589_nm": 2.88, "birefringence_at_long_wavelengths": 0.0, "birefringence_at_589_nm": 0.008, "abbe_number": null, "onset_of_direct_absorption_at_1_per_μm_eV": 1.18, "onset_above_band_gap_eV": 0.37, "onset_of_direct_absorption_at_10_per_μm_eV": 1.24, "direct_absorption_at_589_nm_per_μm": 22, "efficiency_of_an_ideal_solar_cell_0.5_μm_thick_by_direct_absorption_percent": 19.4}, "ground_state": {"method": "r²SCAN", "program": "our DFT code", "energy_above_hull_meV_per_atom": 1, "magnetic_order_without_4f_moments": "none"}, "notes_on_the_results": {"notes": ["Every transition is moved up by 0.53 eV, which makes the least direct gap 1.18 eV, as in HSE06. The band gap in HSE06 is 0.80 eV, and without phonons nothing is absorbed between the two.", "The transition across r²SCAN's least direct gap, at the zone-boundary point k = (0.5, 0.5, −0.5), is allowed: its Kane energy 2|p|²/m is 3.26 eV, as a mean over polarisations. That is summed over the 2 transitions within about 0.03 eV of the lowest.", "Up to 8 eV, the mean ε₂, smoothed by 0.1 eV, has a peak of 7.0 at 1.5 eV.", "Light of 589 nm lies above the direct gap, so the index there is the real part of a complex one, which we haven't tested and which can change fast with the wavelength. The mean index doesn't rise from 656 nm to 486, where it is 3.01 and 2.71, so it has no Abbe number.", "Sunlight (AM1.5G) offers 54.4 mA/cm² above the band gap of 0.80 eV, of which a film 500 nm thick on a mirror, with no reflection at its front, absorbs 41.2 by direct transitions. With only the radiative loss of a perfect absorber with that gap, a film's efficiency would be 19.4%.", "The remaining notes are on the crystal's structure and ground state.", "In r²SCAN, a gap as narrow as this crystal's is often half the real one, or less."]}, "run_times": {"this_property": ["Our DFT code, HSE06 single point with band energies (12 atoms, 84 k-points, bands at 4 k-points): 4.4 min on 16 vCPUs (Intel Xeon).", "Our DFT code, r²SCAN single point with independent-particle optics (12 atoms, 192 k-points, 96-point k-mesh for the optics, 116 bands, k·p interpolation between the k-points): 3.0 min on 4 vCPUs (Intel Xeon).", "Our DFT code, r²SCAN single point with independent-particle optics (12 atoms, 192 k-points, 1 k-point for the optics, 47 empty bands): 42 s on 4 vCPUs (Intel Xeon).", "Together these used 86 vCPU-minutes."]}}